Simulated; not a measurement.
{"formula": "MgRu2O6", "space_group": "P-31m", "property": "dielectric response", "method": {"name": "r²SCAN finite displacements for the vibrations and the Born charges, by forces and Berry phases, and HSE06 perturbation theory for the electronic permittivity, at 0 K, in its magnetic order", "program": "dft", "known_error": "In our tests of this method on magnetic insulators in which HSE06 gave a value, most of them with a U, the electronic permittivity was typically 5% from the measured one (12 crystals, whose mean errors reached 10%), and the static one typically 7% (15, many measured at room temperature, whose mean errors reached 21%), but no tested crystal had a moment on a 4d or 5d metal."}, "notes": ["Perturbation theory here doesn't take r²SCAN with spin, so the electronic permittivity is HSE06's, on the same structure.", "The indices and the reflectance, at normal incidence, hold well below the gap and above the vibrations, and the polarisability is by Clausius and Mossotti's relation. A single permittivity is a mean over directions, and the single index and the reflectance follow from the mean electronic permittivity. The principal indices are listed lowest first, and the birefringence is their spread.", "Tensors have x along a and y in the plane of a and b, and a Born tensor is that of the atom at its site's listed position, with a row for each direction of the field.", "The listed frequencies are harmonic, at Γ and transverse, with each degenerate set given once. Stability away from Γ wasn't calculated.", "The remaining notes are on the crystal's structure and ground state.", "r²SCAN can choose the wrong magnetic order, or give one to a crystal that really has none."], "caution": "Some of these results are doubtful; see the notes after them.", "structure": {"cell": {"a": 5.033, "c": 4.483}, "sites": [["Mg", "1a", 0, 0, 0], ["Ru", "2d", "1/3", "2/3", 0.5], ["O", "6k", 0.3513, 0, 0.2651]], "relaxed_in": "r²SCAN", "starting_structure": "a guess, made by putting other elements into another crystal's structure, and relaxing or resizing it with learned potentials"}, "values": {"static_permittivity": 27.5, "electronic_permittivity": 7.75, "ionic_permittivity": 19.8, "refractive_index": 2.78, "principal_refractive_indices": [2.079, 3.076, 3.076], "birefringence": 0.997, "reflectance_below_the_gap": 0.222, "electronic_polarisability_Å3_per_formula_unit": 16.3, "static_permittivity_tensor": [[35.9, 0, 0], [0, 35.9, 0], [0, 0, 10.7]], "electronic_permittivity_tensor": [[9.46, 0, 0], [0, 9.46, 0], [0, 0, 4.32]], "born_charges_e": [{"site": "Mg", "mean": 2.64, "tensor": [[2.32, 0, 0], [0, 2.32, 0], [0, 0, 3.3]]}, {"site": "Ru", "mean": 6.96, "tensor": [[8.9, 0, 0], [0, 8.9, 0], [0, 0, 3.07]]}, {"site": "O", "mean": -2.76, "tensor": [[-1.63, 0, -0.19], [0, -5.08, 0], [-0.68, 0, -1.57]]}], "infrared_active_frequencies_cm-1": [243, 267, 295, 295, 453, 562, 575], "permittivity_that_each_adds": [1.17, 0.02, 10.5, 0.36, 7.11, 0.6, 0.02], "other_optical_frequencies_cm-1": [121, 201, 304, 394, 427, 537, 576, 630, 644], "highest_polar_longitudinal_frequency_cm-1": 739}, "ground_state": {"method": "r²SCAN", "program": "dft", "energy_above_hull_meV_per_atom": 50, "magnetic_order": "antiferromagnetic"}, "notes_on_the_results": {"notes": ["Of the 19.8 that the ions add to the mean permittivity, 10.5 comes from the vibration at 295 cm⁻¹ (kinetic energy 79% O and 13% Ru) and 7.11 from that at 453 cm⁻¹ (91% O). The lowest vibration that adds 0.1 or more is at 243 cm⁻¹ (52% O and 48% Mg), and adds 1.17. The polar vibrations' mean frequency, weighted by what each adds and taken over inverse squares, is 330 cm⁻¹.", "The lowest optical vibration's kinetic energy is 100% Ru, and the highest one's 100% O.", "Where the gap without exact exchange is narrow or closed, as it is here, HSE06's electronic permittivity can be far off.", "The structure's symmetry forbids piezoelectricity.", "For comparison, the crystal was relaxed again and calculated wholly in PBEsol, with a U of 3.5 eV on Ru. Its volume there is 0.3% smaller. Its gap on the k-mesh is then 0.86 eV. That gives a mean electronic permittivity of 10.41 and a static one of 26.1, with the lowest vibration at 151 cm⁻¹. That relaxation, and any run in PBEsol with phonons or Berry phases, count in this record's times, but not in its values.", "The remaining notes are on the crystal's structure and ground state.", "The crystal lies 50 meV per atom above another structure of this formula, one from OQMD in space group P4_2/mnm.", "Without a U, the gap in r²SCAN of a compound with moments on an open d shell can be several times too narrow.", "The ground state leaves out spin–orbit coupling, which is strong on Ru, and can change or remove the moments, and with them the order and any gap."]}, "run_times": {"this_property": ["r²SCAN finite-difference Γ-point phonons with their ground state (18 atoms, 144 k-points, spin-polarised): 2.0 min on 16 vCPUs (Intel Xeon).", "r²SCAN single point with Berry-phase polarisation, 7 runs (18 atoms, 320 k-points, spin-polarised): 10 to 89 s each on 16 vCPUs (Intel Xeon), summing to 7.6 min.", "HSE06 single point (18 atoms, 48 k-points, spin-polarised): 27 s on 16 vCPUs (Intel Xeon).", "HSE06 DFPT permittivity and Born charges with their ground state (18 atoms, 48 k-points, further k-points of its own for the field's response, spin-polarised): 3.4 min on 32 vCPUs (Intel Xeon).", "PBEsol+U single point, 2 runs (18 atoms, spin-polarised): 7 s (48 k-points) and 16 s (320 k-points) on 4 vCPUs (AMD EPYC).", "PBEsol+U single point (18 atoms, 384 k-points, spin-polarised): 8 s on 16 vCPUs (AMD EPYC).", "PBEsol+U relaxation (18 atoms, 144 k-points, spin-polarised, 5 steps): 11 s on 16 vCPUs (AMD EPYC).", "PBEsol+U single point with band energies, 2 runs (18 atoms, 320 k-points, spin-polarised): 9 s (bands at 19 k-points) and 11 s (bands at 74 k-points) on 16 vCPUs (AMD EPYC).", "PBEsol+U DFPT Γ-point phonons, permittivity and Born charges with their ground state (18 atoms, 144 k-points, further k-points of its own for the field's response, spin-polarised): 2.1 min on 16 vCPUs (Intel Xeon).", "Together these used 5.2 vCPU-hours."]}}